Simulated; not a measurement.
{"formula": "MgAu2Sn", "space_group": "Pm", "property": "Mössbauer parameters", "of": {"nucleus": "119Sn"}, "method": {"name": "r²SCAN", "program": "dft", "known_error": "In our tests its isomer shifts missed 27 measured ones by 0.12 mm/s on average, and its splittings were typically a quarter off, and too large for tin(II)."}, "notes": ["The parameters are for atoms at rest. Velocities are for the γ ray of 23.87 keV. The splitting has the sign of eQVzz, for the excited level's tabulated quadrupole moment Q of −132 mb (Stone, IAEA, INDC(NDS)-0833, 2021).", "The isomer shift is against CaSnO₃ or SnO₂, from the density at the nucleus by a straight line that is fitted to the measured shifts of 27 sites. How well it ranks similar crystals hasn't been tested.", "Spin–orbit coupling is left out, which can move the gradients at and beside Au and Sn. In our tests it moved some heavy elements' by next to nothing, and Bi's in Bi₂Se₃ by over half."], "values": {"sites": {"Sn": {"isomer_shift_mm_per_s": 2.25, "quadrupole_splitting_mm_per_s": -0.68, "Vzz_1e21_V_per_m2": 8.06, "asymmetry": 0.36, "Vzz_axis": "along a"}}}, "structure": {"cell": {"a": 3.531, "b": 4.293, "c": 5.579, "beta": 107.29}, "sites": [["Mg", "1a", 0, 0, 0], ["Au", "1a", 0.2652, 0, 0.537], ["Au", "1b", 0.4515, 0.5, 0.8886], ["Sn", "1b", 0.7058, 0.5, 0.4005]], "relaxed_in": "r²SCAN", "starting_structure": "a calculated one from the Alexandria database"}, "ground_state": {"method": "r²SCAN", "program": "dft", "energy_above_hull_meV_per_atom": 73, "magnetic_order": "none"}, "notes_on_the_results": {"notes": ["By Löwdin's projections, Sn's valence shell holds 1.71 s and 2.98 p electrons, of which the p orbital along the axis of Vzz holds 0.86 electrons, and the two across it 1.06 each on average. These counts move charge from anions to cations, so they compare only between sites with like neighbours, and to about 0.03 electron. In our tests an imbalance of under 0.2 electron followed the gradient poorly. In a few test crystals an s electron was worth about +3.6 mm/s of shift, and a p electron −0.4.", "The remaining notes are on the crystal's structure and ground state.", "Another structure of this formula, one from Alexandria in space group Cmcm, lies 6 meV per atom below the crystal."]}, "run_times": {"this_property": ["r²SCAN single point with electric field gradients, 2 runs (4 atoms): 20 s (4,784 k-points) and 85 s (11,934 k-points) on 16 vCPUs.", "r²SCAN single point (4 atoms, 2,574 k-points): 13 s on 16 vCPUs (AMD EPYC).", "Together these used 31 vCPU-minutes."]}}